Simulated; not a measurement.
{"formula": "Na2C6O4Br2·4H2O", "space_group": "P-1", "property": "orbital make-up of the electronic states", "method": {"name": "r²SCAN+rVV10, with Löwdin's projections of the states", "program": "our DFT code", "known_error": "In our tests on 61 crystals, our DFT code and VASP agreed within 0.05 eV on a centre and 1 point on a share nine times in ten, but another choice of orbitals often changes a share by 10 to 60% of itself, and typically moves a centre by 0.1 eV, or by 0.3 for an early metal's d and 0.7 for a metal's p."}, "notes": ["Our DFT code projects the states on free atoms' orbitals, made orthogonal by Löwdin's method, and our own script averages over energy, so counts and shares are approximate.", "A shell's centre is the mean energy of the middle 80% of its filled states, over all its element's atoms, and its marks are the means around their 10% and 90% points. Its count includes its share of the bonds, so a formally empty shell has one too.", "What a shell has below the lowest energy that is counted, as in the 2s bands of N, O and F, is left out, so its count can be short.", "Energies are from the valence-band top, and states are counted down to −12 eV. A shell may have gaps between its marks, so its centre is a mean and needn't be a level. Weight in a distant band can pull a mark far out, and the centre too.", "The shares of the highest filled and the lowest empty state are means over any states that are degenerate with them. Those within 0.3 eV can differ, since a flatter band nearby can outweigh that state.", "The rest of the states lies in shells that aren't named, such as most elements' outer s, or in no orbital, as between the atoms. Most metals' empty p shells aren't projected on, so their neighbours' counts and shares take in part of that weight.", "These states are calculated without spin–orbit coupling, which would split Br 4p.", "The remaining notes are on the crystal's structure and ground state.", "The gap in r²SCAN+rVV10 is typically 20 to 30% too narrow, by our tests."], "structure": {"cell": {"a": 7.809, "b": 8.636, "c": 9.81, "alpha": 108.17, "beta": 111.77, "gamma": 93.84}, "sites": [["Na", "2i", 0.1468, 0.1491, 0.0014], ["Na", "2i", 0.3005, 0.0356, 0.6904], ["H", "2i", 0.0422, 0.8561, 0.3189], ["H", "2i", 0.0729, 0.0393, 0.342], ["H", "2i", 0.1769, 0.81, 0.905], ["H", "2i", 0.243, 0.8773, 0.0896], ["H", "2i", 0.3545, 0.8911, 0.3513], ["H", "2i", 0.3577, 0.0578, 0.3207], ["H", "2i", 0.4766, 0.289, 0.9861], ["H", "2i", 0.466, 0.8295, 0.9275], ["C", "2i", 0.2564, 0.518, 0.3601], ["C", "2i", 0.2488, 0.6587, 0.4747], ["C", "2i", 0.2667, 0.3627, 0.3753], ["C", "2i", 0.258, 0.3434, 0.524], ["C", "2i", 0.2539, 0.4859, 0.6399], ["C", "2i", 0.2557, 0.6434, 0.6292], ["O", "2i", 0.0193, 0.0649, 0.7242], ["O", "2i", 0.1446, 0.8729, 0.9897], ["O", "2i", 0.2378, 0.7984, 0.4634], ["O", "2i", 0.2789, 0.2364, 0.2771], ["O", "2i", 0.2537, 0.2012, 0.5295], ["O", "2i", 0.2594, 0.7746, 0.7331], ["O", "2i", 0.3945, 0.9497, 0.2946], ["O", "2i", 0.4365, 0.1768, 0.9782], ["Br", "2i", 0.2467, 0.5386, 0.1706], ["Br", "2i", 0.2425, 0.46, 0.8218]], "relaxed_in": "r²SCAN+rVV10", "starting_structure": "a measured one from the Crystallography Open Database"}, "values": {"filled_shells": {"H 1s": {"electrons_per_atom": 0.4, "centre_eV": -7.91, "lower_mark_eV": -8.7, "upper_mark_eV": -5.0}, "C 2p": {"electrons_per_atom": 2.2, "centre_eV": -5.71, "lower_mark_eV": -9.7, "upper_mark_eV": -0.9}, "O 2p": {"electrons_per_atom": 4.8, "centre_eV": -4.43, "lower_mark_eV": -8.2, "upper_mark_eV": -1.6}, "Br 4p": {"electrons_per_atom": 5.0, "centre_eV": -3.03, "lower_mark_eV": -6.0, "upper_mark_eV": -1.3}}, "shares_within_0.3_eV_of_the_valence_band_top_percent": {"C 2p": 51, "O 2p": 24, "Br 4p": 23, "the rest": 1}, "shares_within_0.3_eV_of_the_conduction_band_bottom_percent": {"C 2p": 52, "O 2p": 45, "H 1s": 1, "the rest": 2}, "shares_of_the_highest_filled_state_percent": {"C 2p": 50, "Br 4p": 27, "O 2p": 22, "the rest": 1}, "shares_of_the_lowest_empty_state_percent": {"C 2p": 52, "O 2p": 44, "H 1s": 1, "the rest": 3}}, "ground_state": {"method": "r²SCAN+rVV10", "program": "our DFT code", "energy_above_hull_meV_per_atom": 187, "magnetic_order": "none"}, "notes_on_the_results": {"notes": ["The remaining notes are on the crystal's structure and ground state.", "Its volume ends 6% smaller than in the measured structure from which it began. The calculation leaves out thermal and zero-point expansion."]}, "run_times": {"this_property": ["Our DFT code, r²SCAN+rVV10 single point with density of states (52 atoms, 36 k-points, 392-point k-mesh for the density of states): 2.4 min on 16 vCPUs (AMD EPYC)."]}}